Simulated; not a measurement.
{"formula": "UIrPt4", "space_group": "F-43m", "property": "Bader charges", "method": {"name": "r²SCAN, with Bader's analysis of the density", "program": "our DFT code", "known_error": "In our tests on over 100 crystals, our DFT code's and VASP's mean charges of an element differed by 0.01 e in the median, and by about 0.3 e at most, in perchlorates, where our DFT code's match a calculation with all the electrons."}, "notes": ["A Bader charge is not an oxidation state: in a salt it's usually smaller, and in an alloy it also counts how the atoms share the space.", "Our own script averages the atoms' charges, and gives any maximum of the density on a bond between two like atoms of a non-metal or metalloid to those atoms.", "Electrons between the atoms, as in an electride, count as an atom's unless the density has a maximum there.", "The values leave out spin–orbit coupling.", "The remaining notes are on the crystal's structure and ground state.", "A partly filled 5f shell has several states in r²SCAN, and a calculation can end in one that is up to 0.1 eV per atom above the lowest, with another gap and another ranking of the magnetic orders. In our tests, r²SCAN's volumes for metals with moments on uranium ran from 4% too small to 7% too large.", "DFT can miss strong correlation in the 5f bands of uranium, so the real states at the Fermi level may be quite different.", "The magnetic orders were compared without spin–orbit coupling, which is strong on Ir, and can change which is lowest.", "r²SCAN can give a metal moments that are too large, or that the real one lacks, and can choose the wrong order."], "caution": "The crystal's structure or ground state is in some doubt; see the notes after the results.", "values": {"mean_charges_e": {"U": 1.89, "Ir": -0.32, "Pt": -0.39}, "mean_basin_volumes_Å3": {"U": 17.6, "Ir": 19.5, "Pt": 16.5}}, "structure": {"cell": {"a": 7.441}, "sites": [["U", "4a", 0, 0, 0], ["Ir", "4c", 0.25, 0.25, 0.25], ["Pt", "16e", 0.6245, 0.6245, 0.6245]], "relaxed_in": "r²SCAN", "starting_structure": "a calculated one from the Materials Project"}, "ground_state": {"method": "r²SCAN", "program": "our DFT code", "energy_above_hull_meV_per_atom": 207, "magnetic_order": "ferrimagnetic"}, "notes_on_the_results": {"notes": ["The remaining notes are on the crystal's structure and ground state.", "The ground state's moments on uranium are the spins alone, without the orbital moments that spin–orbit coupling brings. The real moments on uranium, and their order, may be quite different, and in many such metals they vanish."]}, "run_times": {"this_property": ["Our DFT code, r²SCAN single point with Bader charges (6 atoms, 1,024 k-points, spin-polarised): 71 s on 4 vCPUs (AMD EPYC)."]}}